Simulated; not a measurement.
{"formula": "LaB2C2", "space_group": "P4/mbm", "property": "dilute substitutional solute", "of": {"solute": "O", "on_the_site_of": "C"}, "method": {"name": "r²SCAN supercell, relaxed in a fixed cell and corrected for its strain", "program": "dft", "known_error": "In pure non-magnetic metals, plain r²SCAN missed 22 measured heats of solution by 0.13 eV on average and up to 0.5, 32 changes of volume by 0.6 Å³ and up to 3.8, with transition metals' the worst, and 18 bindings with a vacancy by 0.07 eV and up to 0.2, and all three heats at saturation were 0.3 to 0.7 eV too high; no compound was checked."}, "notes": ["One atom of O took the place of one of C in a supercell of 80 atoms that repeats every 10.8 Å, and the atoms were relaxed in the fixed cell.", "Only the kinds of vacancy beside the solute were calculated, and the host's commonest may be another."], "caution": "Some of these results are doubtful; see the notes after them.", "structure": {"cell": {"a": 5.39, "c": 4}, "sites": [["La", "2a", 0, 0, 0], ["B", "4h", 0.1379, 0.6379, 0.5], ["C", "4h", 0.339, 0.839, 0.5]], "relaxed_in": "r²SCAN", "starting_structure": "a measured one from the Crystallography Open Database"}, "values": {"replaces": "C", "heat_of_solution_from_its_element_eV": -2.0, "chemical_potential_of_the_replaced_atom_for_that_heat_from_its_element_eV": -0.46, "heat_of_solution_at_saturation_eV": 3.43, "change_of_volume_Å3_per_solute_atom": 2.1, "strongest_binding_with_a_neighbouring_vacancy_eV": 2.93, "that_vacancy_is_of": "B"}, "ground_state": {"method": "r²SCAN", "program": "dft", "energy_above_hull_meV_per_atom": 0, "magnetic_order": "none"}, "notes_on_the_results": {"notes": ["Its heat of solution on C is −2.00 eV, counted from O₂ molecules, so dissolving it gives off heat. That is for the growth of the host that favours the solute most, with a chemical potential, counted from the element at 0 K, of −0.46 eV for C, in equilibrium with solid LaB₄ from the Materials Project and solid LaBC from the Materials Project. At saturation the heat on C is 3.43 eV, with chemical potentials, counted from the elements at 0 K, of −4.98 eV for O and 0.00 eV for C, in equilibrium with elemental C, solid LaB₆ from the Materials Project and solid La₂O₃ from the Materials Project. The higher the heat at saturation, the less dissolves there. The other elements' sites weren't calculated, and may be cheaper.", "Relaxing moves the nearest atoms: 3 B by 0.08 to 0.64 Å outwards. The O ends 0.34 Å off the site, and as nearest neighbours has 3 B at 1.52 to 2.48 Å and 1 C at 2.30 Å. By the cell's stress and the host's bulk modulus, each atom of O would swell the crystal by 2.1 Å³, or 18% of a mean atom's volume. This state has no moments, and no run started with one on the solute.", "Its binding energy with a vacancy of B at 1.53 Å is 2.93 eV, so they attract. There the O, which is on C, moves 0.20 Å away from the empty site. With other neighbours it is 2.16 eV for B at 1.62 Å and −0.15 eV for C at 2.86 Å. Each is counted from the solute and the vacancy in cells of their own, with every cell corrected for its strain. A lone vacancy takes 2.41 eV on B and 2.49 eV on C, in the growth for which the heat of solution is given.", "With a vacancy of C at 2.45 Å, one B moves over half way into the empty site, and the cell lies 1.14 eV under the two apart. That can part into other defects than those two, so it isn't counted as a binding, though it may be bound. With a vacancy of C at 2.86 Å, one B moves over half way into the empty site, and the cell lies 1.64 eV under the two apart. That can part into other defects than those two, so it isn't counted as a binding, though it may be bound.", "A vacancy of B at 1.53 Å gains 2.93 eV beside the O, and alone takes only 2.41 eV in the growth for which the heat of solution is given. So by these energies the O would make its own vacancy, and dissolve more cheaply than the heat of solution says, which is for the lone atom.", "No site between the atoms was calculated. Each cell was relaxed again after the O, or a lone vacancy's neighbour, had been pushed 0.3 Å off its place, so that no symmetry could hold it. That lowered the cell's energy by 0.47 eV for the lone O on C, 1.55 eV for the pair with a vacancy of C at 2.45 Å, 0.44 eV for the lone vacancy of C and 0.63 eV for the pair with a vacancy of C at 2.86 Å, and the results above are for those forms. A lower form may still have been missed. Zero-point motion and the entropy of vibrations are left out."]}, "run_times": {"this_property": ["Choice of a supercell: 3 s on 16 vCPUs (AMD EPYC).", "r²SCAN single point, 3 runs (10 atoms, 1,600 k-points): 20 to 29 s each on 4 vCPUs, summing to 72 s.", "r²SCAN single point, 12 runs (200 k-points): from 1.7 min to 4.9 min (both of those: 79 atoms) on 16 vCPUs (AMD EPYC), summing to 36 min.", "r²SCAN relaxation in a fixed cell, 28 runs (16 k-points): from 23 s (80 atoms, 4 steps) to 2.2 min (79 atoms, 18 steps) on 16 vCPUs (AMD EPYC), summing to 22 min.", "Together these used 15 vCPU-hours.", "Its runs, timed or not, include those on the perfect crystal, but not any shared ones behind its elements' energies and its competing phases."]}}